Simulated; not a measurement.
{"material": "amorphous GeO₂ on Si", "family": "amorphous insulators on silicon, germanium and other cubic channels", "design": {"channel": "Si", "host": "Ge", "guest": null, "share": 0.5, "nitrogen": 0}, "what": "one periodic stack of amorphous GeO₂ and Si(001), with two interfaces", "formula": "Ge42O100Si88", "method": "A stack is periodic, with two abrupt interfaces on Si(001), and has no native oxide, interlayer, hydrogen or fixed charge. The insulator has just enough extra anions to take the electrons of the faces' cut bonds. The insulator was melted and quenched between the faces by the learned potential PET-MAD, with every mass set to 25 u, under restraints that keep the channel whole, its back bonds free of anions, the anions apart and the film unpolarised. Then r²SCAN relaxed it for up to about eight steps at one k-point, with the channel's inner planes held, and lined up the two sides by the potentials at their atoms. The insulator's edges are medians over 6 cells of the glass alone, which PET-MAD quenched and r²SCAN relaxed. They are from PBE0 with 1/ε∞ of exact exchange, in one snapshot of PET-MAD's zero-point and 300 K vibrations. The channel's edges are HSE06's at r²SCAN's lattice, with the valence edge raised as spin–orbit coupling raises r²SCAN's. The code is our DFT code, but for the channel's lattice and spin–orbit shift and the glass's ε∞, which are VASP's.", "check_against_measurements": {"summary": "This method failed its check, against internal photoemission from one group on 12 channels and photoemission from seven groups on silicon. Between channels, a change in the insulator's conduction edge over the channel's valence edge was 0.68 eV off (root mean square), where 0.5 was allowed and predicting no change gives 0.70. A change of insulator was 0.69 eV off for electrons, against 0.64, and 0.87 for holes, against 0.92. Without silica, both were about twice as far off as predicting no change. Against internal photoemission, the conduction edges of insulators other than silica lay 0.5 eV too low on silicon, on average, and 0.5 eV too high on germanium. Barriers for holes were 0.7 eV too high on average, and Al₂O₃'s and HfO₂'s on silicon 0.9 to 2.3 eV too high. Nine of the alloy channels weren't compared, SiGe among them. The channel's gap, which the barrier for electrons subtracts, is unchecked, as are the density, the permittivity and the bonds.", "properties": {}}, "caveats": ["The potential feels no long-range field, and it sets where the ions near the interface end up, and so the interface's dipole. Melting eight pairs again in r²SCAN moved their mean barriers by up to 0.7 eV, and the standard errors leave that out.", "A stack has a gap if r²SCAN gives it over 0.3 eV at its one k-point. The others are averaged in, and the mean is unsound if they are the majority.", "By our own rule, a cell is partly crystallised if its cations' strongest Bragg peak is over half a perfect crystal's. Glassy ones have 0.15 to 0.4 of it, and some lie between.", "The hybrid's gaps of these glasses can miss those of real films by about 2 eV either way. Silica's is 9.9 eV against a measured 8.9 (Afanas'ev and Stesmans, 2000)."], "this_stack": {"electron_barrier_ev": null, "hole_barrier_ev": null, "r2scan_gap_at_one_k_point_ev": 0.248}, "mean_of_all_stacks": {"electron_barrier_ev": null, "hole_barrier_ev": null, "percent_with_a_gap": 20.0}, "partly_crystallised": false, "strongest_bragg_peak_of_the_cations": 0.326, "mean_atom_of_the_channel_faces": {"bonds_to_insulator_anions": 2.25, "bonds_to_insulator_cations": 0.0, "bonds_along_the_face": 0.125, "share_with_under_four_bonds": 0.0}, "largest_force_left_ev_angstrom": 0.47, "quench_ps": 15.3, "structure_from_learned_potential": {"lattice_angstrom": [[10.88, 0.0, 0.0], [0.0, 10.88, 0.0], [0.0, 0.0, 33.495]], "sites_fractional": [["Si", 0.9761, 0.9874, 0.4092], ["Si", 0.3321, 0.2573, 0.4217], ["Si", 0.9989, 0.4645, 0.4105], ["Si", 0.2457, 0.7744, 0.404], ["Si", 0.4741, 0.9561, 0.3981], ["Si", 0.762, 0.3286, 0.4333], ["Si", 0.4696, 0.4957, 0.4065], ["Si", 0.7807, 0.7729, 0.4038], ["Si", 0.1223, 0.374, 0.3623], ["Si", 0.3778, 0.1273, 0.3662], ["Si", 0.1139, 0.8867, 0.3639], ["Si", 0.3628, 0.6306, 0.3652], ["Si", 0.63, 0.3753, 0.3737], ["Si", 0.8664, 0.1291, 0.3689], ["Si", 0.6316, 0.8655, 0.3618], ["Si", 0.8875, 0.6167, 0.3688], ["Si", 0.9957, 0.244, 0.326], ["Si", 0.2481, 0.0058, 0.325], ["Si", 0.9998, 0.7475, 0.3251], ["Si", 0.2481, 0.4992, 0.3243], ["Si", 0.508, 0.2523, 0.3274], ["Si", 0.752, 0.0041, 0.3251], ["Si", 0.4975, 0.745, 0.3239], ["Si", 0.7508, 0.4992, 0.3282], ["Si", 0.125, 0.125, 0.2842], ["Si", 0.375, 0.375, 0.2842], ["Si", 0.125, 0.625, 0.2842], ["Si", 0.375, 0.875, 0.2842], ["Si", 0.625, 0.125, 0.2842], ["Si", 0.875, 0.375, 0.2842], ["Si", 0.625, 0.625, 0.2842], ["Si", 0.875, 0.875, 0.2842], ["Si", 0.0, 0.0, 0.2436], ["Si", 0.25, 0.25, 0.2436], ["Si", 0.0, 0.5, 0.2436], ["Si", 0.25, 0.75, 0.2436], ["Si", 0.5, 0.0, 0.2436], ["Si", 0.75, 0.25, 0.2436], ["Si", 0.5, 0.5, 0.2436], ["Si", 0.75, 0.75, 0.2436], ["Si", 0.125, 0.375, 0.203], ["Si", 0.375, 0.125, 0.203], ["Si", 0.125, 0.875, 0.203], ["Si", 0.375, 0.625, 0.203], ["Si", 0.625, 0.375, 0.203], ["Si", 0.875, 0.125, 0.203], ["Si", 0.625, 0.875, 0.203], ["Si", 0.875, 0.625, 0.203], ["Si", 0.0, 0.25, 0.1624], ["Si", 0.25, 0.0, 0.1624], ["Si", 0.0, 0.75, 0.1624], ["Si", 0.25, 0.5, 0.1624], ["Si", 0.5, 0.25, 0.1624], ["Si", 0.75, 0.0, 0.1624], ["Si", 0.5, 0.75, 0.1624], ["Si", 0.75, 0.5, 0.1624], ["Si", 0.125, 0.125, 0.1218], ["Si", 0.375, 0.375, 0.1218], ["Si", 0.125, 0.625, 0.1218], ["Si", 0.375, 0.875, 0.1218], ["Si", 0.625, 0.125, 0.1218], ["Si", 0.875, 0.375, 0.1218], ["Si", 0.625, 0.625, 0.1218], ["Si", 0.875, 0.875, 0.1218], ["Si", 1.0, 0.0028, 0.0794], ["Si", 0.2439, 0.2515, 0.0821], ["Si", 0.9974, 0.5045, 0.0809], ["Si", 0.2471, 0.7488, 0.0789], ["Si", 0.4971, 0.0066, 0.083], ["Si", 0.7488, 0.247, 0.0796], ["Si", 0.5004, 0.5024, 0.0808], ["Si", 0.7456, 0.7541, 0.081], ["Si", 0.1226, 0.3766, 0.0412], ["Si", 0.37, 0.1285, 0.0431], ["Si", 0.12, 0.8758, 0.0372], ["Si", 0.3823, 0.6303, 0.0384], ["Si", 0.619, 0.3714, 0.0401], ["Si", 0.8749, 0.1249, 0.0363], ["Si", 0.6302, 0.8964, 0.044], ["Si", 0.8698, 0.628, 0.0414], ["Si", 0.9763, 0.2848, 0.9964], ["Si", 0.2715, 0.9888, 0.9999], ["Si", 0.981, 0.8335, 0.9836], ["Si", 0.2728, 0.476, 0.0023], ["Si", 0.4721, 0.2624, 0.9993], ["Si", 0.8171, 0.9864, 0.9843], ["Si", 0.4894, 0.7959, 0.0039], ["Si", 0.7609, 0.4851, 0.002], ["O", 0.7009, 0.7437, 0.7464], ["O", 0.3522, 0.2505, 0.5474], ["O", 0.9421, 0.7038, 0.4958], ["O", 0.2197, 0.0609, 0.9604], ["O", 0.0447, 0.0273, 0.4519], ["O", 0.4237, 0.7411, 0.8736], ["O", 0.1222, 0.3701, 0.8727], ["O", 0.8643, 0.3831, 0.9893], ["O", 0.037, 0.3836, 0.6752], ["O", 0.7362, 0.4513, 0.4605], ["O", 0.7003, 0.4528, 0.8466], ["Ge", 0.8768, 0.3821, 0.6812], ["Ge", 0.5353, 0.0344, 0.6321], ["O", 0.6259, 0.6009, 0.603], ["O", 0.5848, 0.8076, 0.679], ["Ge", 0.7282, 0.1328, 0.6947], ["O", 0.6915, 0.9422, 0.7964], ["Ge", 0.734, 0.0459, 0.8342], ["O", 0.9283, 0.8385, 0.7676], ["O", 0.9073, 0.3498, 0.4226], ["O", 0.7181, 0.0419, 0.9545], ["O", 0.1104, 0.9122, 0.8233], ["O", 0.3195, 0.5579, 0.8008], ["O", 0.2965, 0.2879, 0.8127], ["O", 0.2732, 0.5169, 0.7277], ["Ge", 0.7238, 0.3103, 0.8681], ["O", 0.6761, 0.0218, 0.8798], ["Ge", 0.7817, 0.8104, 0.7859], ["O", 0.079, 0.4718, 0.7538], ["O", 0.2689, 0.0452, 0.7728], ["O", 0.457, 0.9632, 0.8315], ["O", 0.5096, 0.5589, 0.4499], ["Ge", 0.5992, 0.0982, 0.9234], ["Ge", 0.3531, 0.6046, 0.8917], ["O", 0.2582, 0.9362, 0.8874], ["O", 0.1856, 0.6371, 0.5202], ["O", 0.8292, 0.2306, 0.6698], ["O", 0.8898, 0.0303, 0.8327], ["O", 0.369, 0.3686, 0.9872], ["O", 0.0594, 0.5183, 0.452], ["Ge", 0.8251, 0.6994, 0.5316], ["Ge", 0.7304, 0.8601, 0.6639], ["O", 0.0803, 0.8417, 0.5612], ["O", 0.6869, 0.6294, 0.5167], ["O", 0.7986, 0.6993, 0.8238], ["O", 0.5802, 0.121, 0.6734], ["O", 0.47, 0.6334, 0.735], ["O", 0.4358, 0.2229, 0.4558], ["O", 0.9268, 0.9924, 0.606], ["Ge", 0.7812, 0.6066, 0.6181], ["O", 0.2119, 0.2628, 0.7294], ["Ge", 0.6575, 0.5876, 0.4673], ["Ge", 0.499, 0.2536, 0.5689], ["O", 0.46, 0.8901, 0.7482], ["O", 0.6924, 0.2124, 0.8217], ["O", 0.8295, 0.8329, 0.9935], ["Ge", 0.2223, 0.0781, 0.9088], ["O", 0.7168, 0.2015, 0.7419], ["O", 0.6114, 0.3021, 0.5348], ["Ge", 0.0836, 0.9567, 0.5985], ["O", 0.3719, 0.5181, 0.5912], ["O", 0.9619, 0.976, 0.9657], ["Ge", 0.0677, 0.7965, 0.7904], ["Ge", 0.2, 0.214, 0.561], ["O", 0.1984, 0.6453, 0.8942], ["O", 0.1967, 0.2316, 0.441], ["O", 0.1792, 0.085, 0.5917], ["Ge", 0.6805, 0.6121, 0.8455], ["Ge", 0.1848, 0.5958, 0.7736], ["O", 0.1798, 0.7494, 0.7541], ["O", 0.6213, 0.2538, 0.902], ["O", 0.71, 0.717, 0.4424], ["O", 0.3237, 0.7214, 0.672], ["O", 0.1342, 0.6037, 0.6016], ["Ge", 0.1597, 0.4018, 0.7087], ["Ge", 0.4685, 0.5404, 0.7815], ["O", 0.6667, 0.6716, 0.8929], ["Ge", 0.045, 0.0554, 0.8349], ["O", 0.7832, 0.1106, 0.5477], ["O", 0.1525, 0.3442, 0.5883], ["Ge", 0.4203, 0.0021, 0.783], ["O", 0.0285, 0.738, 0.9499], ["O", 0.8712, 0.6208, 0.5751], ["Ge", 0.3645, 0.5757, 0.6878], ["Ge", 0.5122, 0.496, 0.6169], ["O", 0.1511, 0.8892, 0.6412], ["Ge", 0.0955, 0.6054, 0.9319], ["O", 0.4867, 0.145, 0.7716], ["O", 0.3715, 0.456, 0.8701], ["O", 0.3738, 0.8823, 0.9892], ["O", 0.8773, 0.8779, 0.4205], ["O", 0.3535, 0.4028, 0.416], ["O", 0.9736, 0.5085, 0.9187], ["Ge", 0.2247, 0.4726, 0.6086], ["Ge", 0.3028, 0.8342, 0.6355], ["O", 0.5438, 0.3988, 0.7716], ["Ge", 0.0014, 0.3526, 0.9066], ["O", 0.6815, 0.9481, 0.6184], ["O", 0.0691, 0.1716, 0.7985], ["O", 0.5578, 0.6326, 0.8122], ["O", 0.3155, 0.2054, 0.895], ["Ge", 0.1611, 0.1132, 0.4741], ["O", 0.6923, 0.5274, 0.9607], ["O", 0.5174, 0.1041, 0.5872], ["O", 0.8201, 0.7392, 0.6474], ["O", 0.0702, 0.6434, 0.8103], ["O", 0.4449, 0.5719, 0.9338], ["O", 0.1705, 0.7447, 0.4457], ["Ge", 0.0869, 0.653, 0.4786], ["Ge", 0.7977, 0.9763, 0.5751], ["Ge", 0.2157, 0.1973, 0.7779], ["O", 0.5181, 0.1762, 0.9638], ["O", 0.3623, 0.8653, 0.4131], ["O", 0.1103, 0.1827, 0.5187], ["O", 0.2957, 0.0264, 0.4861], ["O", 0.7456, 0.2119, 0.4654], ["O", 0.2561, 0.4558, 0.6611], ["O", 0.3168, 0.781, 0.5859], ["Ge", 0.2745, 0.3284, 0.8636], ["O", 0.8404, 0.4319, 0.7294], ["Ge", 0.5532, 0.7761, 0.7297], ["O", 0.4761, 0.9898, 0.9167], ["Ge", 0.6032, 0.2496, 0.7752], ["O", 0.4055, 0.9537, 0.6451], ["O", 0.7852, 0.9782, 0.6952], ["Ge", 0.1805, 0.7142, 0.5657], ["Ge", 0.9189, 0.4471, 0.7763], ["Ge", 0.412, 0.9023, 0.878], ["O", 0.192, 0.5305, 0.9654], ["O", 0.0823, 0.1073, 0.883], ["Ge", 0.6821, 0.1747, 0.5115], ["O", 0.535, 0.9927, 0.4409], ["O", 0.8777, 0.2897, 0.8796], ["O", 0.4999, 0.5147, 0.6689], ["O", 0.5571, 0.0715, 0.5129], ["Ge", 0.4476, 0.0741, 0.4751], ["O", 0.5746, 0.762, 0.9652], ["O", 0.8083, 0.4726, 0.6445], ["O", 0.7816, 0.8499, 0.5452], ["O", 0.5346, 0.3386, 0.6116], ["Ge", 0.5942, 0.6304, 0.9374], ["O", 0.031, 0.2677, 0.9503]]}, "structure_after_r2scan": {"lattice_angstrom": [[10.88, 0.0, 0.0], [0.0, 10.88, 0.0], [0.0, 0.0, 33.495]], "sites_fractional": [["Si", 0.9733, 0.9867, 0.4073], ["Si", 0.3306, 0.2542, 0.4191], ["Si", 0.9984, 0.463, 0.4086], ["Si", 0.248, 0.7733, 0.4035], ["Si", 0.4765, 0.9549, 0.3976], ["Si", 0.7574, 0.3315, 0.4313], ["Si", 0.4663, 0.4952, 0.4055], ["Si", 0.7788, 0.7722, 0.4026], ["Si", 0.1202, 0.3731, 0.3601], ["Si", 0.3798, 0.1248, 0.3647], ["Si", 0.1145, 0.8855, 0.3644], ["Si", 0.362, 0.6308, 0.3643], ["Si", 0.6279, 0.3782, 0.3739], ["Si", 0.8592, 0.1328, 0.3698], ["Si", 0.6325, 0.8663, 0.3603], ["Si", 0.8877, 0.6166, 0.3682], ["Si", 0.9925, 0.2396, 0.326], ["Si", 0.2476, 0.004, 0.3249], ["Si", 0.0006, 0.7479, 0.3251], ["Si", 0.2479, 0.4991, 0.3239], ["Si", 0.5089, 0.2532, 0.3272], ["Si", 0.7541, 0.0051, 0.3247], ["Si", 0.4971, 0.7453, 0.3236], ["Si", 0.7505, 0.4988, 0.328], ["Si", 0.125, 0.125, 0.2842], ["Si", 0.375, 0.375, 0.2842], ["Si", 0.125, 0.625, 0.2842], ["Si", 0.375, 0.875, 0.2842], ["Si", 0.625, 0.125, 0.2842], ["Si", 0.875, 0.375, 0.2842], ["Si", 0.625, 0.625, 0.2842], ["Si", 0.875, 0.875, 0.2842], ["Si", 0.0, 0.0, 0.2436], ["Si", 0.25, 0.25, 0.2436], ["Si", 0.0, 0.5, 0.2436], ["Si", 0.25, 0.75, 0.2436], ["Si", 0.5, 0.0, 0.2436], ["Si", 0.75, 0.25, 0.2436], ["Si", 0.5, 0.5, 0.2436], ["Si", 0.75, 0.75, 0.2436], ["Si", 0.125, 0.375, 0.203], ["Si", 0.375, 0.125, 0.203], ["Si", 0.125, 0.875, 0.203], ["Si", 0.375, 0.625, 0.203], ["Si", 0.625, 0.375, 0.203], ["Si", 0.875, 0.125, 0.203], ["Si", 0.625, 0.875, 0.203], ["Si", 0.875, 0.625, 0.203], ["Si", 0.0, 0.25, 0.1624], ["Si", 0.25, 0.0, 0.1624], ["Si", 0.0, 0.75, 0.1624], ["Si", 0.25, 0.5, 0.1624], ["Si", 0.5, 0.25, 0.1624], ["Si", 0.75, 0.0, 0.1624], ["Si", 0.5, 0.75, 0.1624], ["Si", 0.75, 0.5, 0.1624], ["Si", 0.125, 0.125, 0.1218], ["Si", 0.375, 0.375, 0.1218], ["Si", 0.125, 0.625, 0.1218], ["Si", 0.375, 0.875, 0.1218], ["Si", 0.625, 0.125, 0.1218], ["Si", 0.875, 0.375, 0.1218], ["Si", 0.625, 0.625, 0.1218], ["Si", 0.875, 0.875, 0.1218], ["Si", 0.0034, 0.0011, 0.0794], ["Si", 0.2467, 0.2499, 0.082], ["Si", 0.0004, 0.5036, 0.0818], ["Si", 0.2496, 0.7482, 0.0785], ["Si", 0.4975, 0.0052, 0.0831], ["Si", 0.7506, 0.2451, 0.0798], ["Si", 0.5025, 0.5015, 0.0808], ["Si", 0.7434, 0.7582, 0.0812], ["Si", 0.1292, 0.3812, 0.0421], ["Si", 0.3748, 0.1288, 0.0422], ["Si", 0.1282, 0.8801, 0.0364], ["Si", 0.3884, 0.6319, 0.0384], ["Si", 0.6208, 0.3688, 0.0407], ["Si", 0.8809, 0.126, 0.0374], ["Si", 0.6328, 0.8988, 0.0434], ["Si", 0.8592, 0.6195, 0.0455], ["Si", 0.9847, 0.2858, 0.0001], ["Si", 0.281, 0.9899, 0.9986], ["Si", 0.995, 0.847, 0.9819], ["Si", 0.2804, 0.4786, 0.0033], ["Si", 0.4765, 0.263, 0.9991], ["Si", 0.8268, 0.9924, 0.9852], ["Si", 0.495, 0.7948, 0.0031], ["Si", 0.7639, 0.4781, 0.0031], ["O", 0.7078, 0.7564, 0.7468], ["O", 0.3596, 0.2366, 0.5479], ["O", 0.9419, 0.6955, 0.491], ["O", 0.2349, 0.0633, 0.9583], ["O", 0.04, 0.026, 0.4506], ["O", 0.4459, 0.7417, 0.8816], ["O", 0.1443, 0.3856, 0.8823], ["O", 0.8704, 0.3802, 0.9902], ["O", 0.0466, 0.3809, 0.6707], ["O", 0.7357, 0.4536, 0.4596], ["O", 0.7206, 0.4428, 0.8445], ["Ge", 0.8877, 0.3699, 0.6753], ["Ge", 0.551, 0.0176, 0.6306], ["O", 0.6261, 0.5826, 0.6002], ["O", 0.6005, 0.8177, 0.6771], ["Ge", 0.7572, 0.1074, 0.6928], ["O", 0.7095, 0.9392, 0.8039], ["Ge", 0.7672, 0.0407, 0.8402], ["O", 0.9319, 0.8471, 0.7677], ["O", 0.9035, 0.3519, 0.4209], ["O", 0.7202, 0.0441, 0.9577], ["O", 0.1396, 0.9127, 0.8167], ["O", 0.3111, 0.5938, 0.7994], ["O", 0.2779, 0.3156, 0.8115], ["O", 0.2737, 0.5308, 0.7222], ["Ge", 0.7516, 0.3037, 0.8686], ["O", 0.6881, 0.0157, 0.8829], ["Ge", 0.7903, 0.8102, 0.7883], ["O", 0.0833, 0.4745, 0.7473], ["O", 0.3074, 0.0716, 0.7747], ["O", 0.4608, 0.9235, 0.826], ["O", 0.5034, 0.5573, 0.4493], ["Ge", 0.61, 0.1028, 0.9232], ["Ge", 0.3653, 0.6055, 0.8929], ["O", 0.2726, 0.9365, 0.885], ["O", 0.182, 0.6228, 0.5191], ["O", 0.8419, 0.218, 0.6663], ["O", 0.9188, 0.9912, 0.8431], ["O", 0.3724, 0.3687, 0.9876], ["O", 0.0662, 0.5114, 0.4495], ["Ge", 0.8268, 0.6952, 0.5274], ["Ge", 0.7484, 0.8455, 0.6585], ["O", 0.0765, 0.823, 0.5601], ["O", 0.6843, 0.6315, 0.5143], ["O", 0.8068, 0.6879, 0.8219], ["O", 0.6077, 0.0976, 0.6707], ["O", 0.4658, 0.6809, 0.7349], ["O", 0.4321, 0.2241, 0.4544], ["O", 0.9315, 0.9873, 0.6004], ["Ge", 0.7828, 0.587, 0.6128], ["O", 0.2122, 0.2648, 0.7288], ["Ge", 0.6527, 0.5875, 0.4654], ["Ge", 0.504, 0.2458, 0.5711], ["O", 0.5009, 0.9427, 0.743], ["O", 0.7661, 0.1999, 0.8269], ["O", 0.8453, 0.8387, 0.9931], ["Ge", 0.2488, 0.0806, 0.9067], ["O", 0.7434, 0.1332, 0.7423], ["O", 0.6151, 0.2994, 0.537], ["Ge", 0.0864, 0.9456, 0.5947], ["O", 0.3706, 0.5082, 0.5909], ["O", 0.9699, 0.9877, 0.9642], ["Ge", 0.0747, 0.8018, 0.7863], ["Ge", 0.2043, 0.2065, 0.5586], ["O", 0.2116, 0.6508, 0.8946], ["O", 0.1936, 0.2271, 0.4371], ["O", 0.1842, 0.07, 0.5854], ["Ge", 0.6922, 0.6011, 0.8457], ["Ge", 0.1837, 0.6013, 0.7673], ["O", 0.1716, 0.7526, 0.7464], ["O", 0.641, 0.2539, 0.9014], ["O", 0.7033, 0.7176, 0.4404], ["O", 0.323, 0.7087, 0.6641], ["O", 0.135, 0.5881, 0.6015], ["Ge", 0.1732, 0.4003, 0.7036], ["Ge", 0.4588, 0.5365, 0.7904], ["O", 0.6859, 0.6568, 0.8939], ["Ge", 0.0659, 0.046, 0.8347], ["O", 0.7868, 0.1058, 0.5433], ["O", 0.154, 0.3354, 0.5849], ["Ge", 0.458, 0.0261, 0.7863], ["O", 0.0446, 0.7507, 0.9491], ["O", 0.8712, 0.6127, 0.57], ["Ge", 0.3933, 0.6026, 0.695], ["Ge", 0.5068, 0.4894, 0.6186], ["O", 0.1562, 0.8848, 0.6376], ["Ge", 0.1094, 0.6142, 0.9329], ["O", 0.5426, 0.157, 0.7944], ["O", 0.3824, 0.4672, 0.8646], ["O", 0.381, 0.8817, 0.987], ["O", 0.8743, 0.8773, 0.4192], ["O", 0.3508, 0.4002, 0.4133], ["O", 0.9851, 0.5169, 0.924], ["Ge", 0.2262, 0.4569, 0.6101], ["Ge", 0.3069, 0.8287, 0.6311], ["O", 0.5009, 0.4208, 0.7613], ["Ge", 0.0186, 0.3613, 0.9134], ["O", 0.6908, 0.9282, 0.6123], ["O", 0.0769, 0.1584, 0.7963], ["O", 0.5587, 0.629, 0.8179], ["O", 0.3387, 0.2091, 0.8907], ["Ge", 0.1592, 0.1113, 0.4713], ["O", 0.7002, 0.5248, 0.9622], ["O", 0.5357, 0.0968, 0.5869], ["O", 0.8236, 0.7151, 0.6433], ["O", 0.0688, 0.6474, 0.8041], ["O", 0.4581, 0.5571, 0.9332], ["O", 0.1764, 0.7407, 0.4456], ["Ge", 0.0897, 0.6455, 0.4767], ["Ge", 0.8015, 0.9708, 0.5703], ["Ge", 0.2219, 0.2059, 0.7778], ["O", 0.5226, 0.1835, 0.962], ["O", 0.365, 0.8638, 0.4126], ["O", 0.1151, 0.1853, 0.5156], ["O", 0.2943, 0.0253, 0.4833], ["O", 0.7398, 0.2151, 0.4635], ["O", 0.2694, 0.4196, 0.6589], ["O", 0.3147, 0.772, 0.5817], ["Ge", 0.2847, 0.3365, 0.8636], ["O", 0.848, 0.4304, 0.7216], ["Ge", 0.5667, 0.8062, 0.7293], ["O", 0.4793, 0.0045, 0.9132], ["Ge", 0.6571, 0.2593, 0.7723], ["O", 0.413, 0.9451, 0.6395], ["O", 0.8265, 0.9602, 0.6834], ["Ge", 0.179, 0.6972, 0.5652], ["Ge", 0.921, 0.4483, 0.7695], ["Ge", 0.427, 0.9008, 0.8764], ["O", 0.208, 0.5385, 0.9655], ["O", 0.1119, 0.1146, 0.8796], ["Ge", 0.6808, 0.1763, 0.5102], ["O", 0.536, 0.994, 0.4403], ["O", 0.8998, 0.2959, 0.887], ["O", 0.5073, 0.5239, 0.6696], ["O", 0.5544, 0.0752, 0.5118], ["Ge", 0.4459, 0.0756, 0.4739], ["O", 0.5795, 0.7585, 0.9643], ["O", 0.8202, 0.4504, 0.6356], ["O", 0.7904, 0.8486, 0.5384], ["O", 0.5287, 0.3308, 0.6145], ["Ge", 0.6034, 0.6255, 0.9374], ["O", 0.0487, 0.2701, 0.9554]]}, "definitions": "The barrier for holes is the channel's valence edge less the insulator's, and that for electrons is the insulator's conduction edge less the channel's. By our own rule, the glass's valence edge passes over one filled level for every 20 anions, which in oxides usually puts it 0.2 to 0.7 eV under the highest, and with nitrogen can put it further. Its conduction edge passes over up to as many empty levels that are spread over fewer than ten atoms.", "notes_on_the_results": {"why_null": "Most of this design's stacks have no gap, so charge can cross their interfaces and pin the line-up. The mean barriers are left null, as are those of each stack with no gap."}, "run_times": ["r²SCAN and HSE06 on the channel's crystal in our DFT code (8 atoms): 26 s on 16 vCPUs (Intel Xeon).", "melt, quench and vibrations of the glass with PET-MAD, 6 runs (114 atoms): 2,234 to 2,953 s each on 4 vCPUs (AMD EPYC).", "r²SCAN relaxation of the glass in our DFT code, 6 runs (114 atoms): 148 to 634 s each on 16 vCPUs (AMD EPYC, Intel Xeon).", "levels of the glass in our DFT code, once with HSE06 and twice with dielectric-dependent PBE0, 6 runs (114 atoms): 408 to 4,064 s each on 16 vCPUs (AMD EPYC, Intel Xeon).", "melt and quench of the insulator on the channel with PET-MAD, 10 runs (230 atoms): 633 to 1,561 s each on 16 vCPUs (AMD EPYC, Intel Xeon).", "r²SCAN relaxation of the stack in our DFT code, 10 runs (230 atoms): 151 to 324 s each on 16 vCPUs (AMD EPYC)."]}